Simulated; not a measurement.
{"formula": "Ga3O3(AsO4)", "space_group": "R3m", "property": "phonon spectrum", "method": {"name": "harmonic phonons by finite displacements in r²SCAN", "program": "The DFT code for the forces and phonopy 4.13 for the interpolation, with our own scripts for the force constants and sums", "known_error": "In our tests of r²SCAN on insulators without moments, the highest optical frequency at Γ, without any longitudinal shift, was typically 1.3% from the measured one (91 crystals) and the entropy at 298 K 1.2% (62), with nine in ten within about 6 and 4%, but one soft polar mode was 30% too low."}, "notes": ["The force constants are from frozen waves at 4 distinct wavevectors, on a superlattice that is at least 10 Å across.", "The LO–TO splitting is from Born charges and ε∞ found by perturbation theory with r²SCAN.", "The optical frequencies at Γ are without the shift of the longitudinal modes.", "The sums over the modes are given whether or not the crystal survives to each temperature, and leave out anharmonicity and thermal expansion.", "An instability between the calculated wavevectors could be missed, as could a weak one to a uniform strain.", "The Debye temperature is that of a Debye spectrum with the same mean frequency, and can lie far from the usual one, which rests on the sound waves.", "The dispersion's lines are in the reciprocal axes of the conventional cell, and run from Γ up to the wave that doubles the primitive cell. A point with * is interpolated, which is least sure for the lowest branches, and can make a real mode imaginary. At ζ = 0 the longitudinal modes have their shift for that direction.", "Wavevectors q are in the reciprocal axes of the conventional cell. After ≡ comes the shortest equivalent one.", "The remaining notes are on the crystal's structure and ground state.", "The gap in r²SCAN is typically 20 to 30% too narrow, by our tests."], "structure": {"cell": {"a": 8.02, "c": 6.842}, "sites": [["Ga", "9b", 0.1281, 0.8719, 0], ["As", "3a", 0, 0, 0.5887], ["O", "3a", 0, 0, 0.8407], ["O", "9b", 0.2064, 0.7936, 0.7751], ["O", "9b", 0.2168, 0.7832, 0.2048]], "relaxed_in": "r²SCAN", "starting_structure": "a calculated one, made by putting other elements into a structure from the Materials Project or the Crystallography Open Database and relaxing it with the learned potential PET-OMat"}, "values": {"has_imaginary_modes": false, "highest_frequency_cm-1": 1007, "optical_frequencies_at_gamma_cm-1": [38, 129, 129, 174, 174, 200, 210, 222, 222, 303, 307, 307, 335, 335, 357, 358, 358, 403, 472, 472, 558, 558, 570, 618, 666, 666, 826, 958, 958, 967], "highest_longitudinal_frequency_at_gamma_cm-1": 1007, "frequencies_at_zone_boundary_cm-1": {"q = (1/2, 0, 1/2)": [65, 87, 100, 137, 141, 152, 156, 162, 186, 226, 246, 275, 276, 280, 288, 320, 326, 342, 360, 376, 417, 474, 487, 561, 570, 576, 662, 668, 683, 840, 958, 968, 995], "q = (0, 1/2, 1) ≡ (1/2, 1/2, 0)": [79, 115, 126, 133, 137, 146, 151, 184, 204, 216, 244, 265, 265, 285, 310, 314, 325, 348, 364, 375, 415, 484, 497, 548, 586, 592, 638, 639, 666, 839, 967, 975, 980], "q = (0, 0, 3/2) ≡ (0, 1, 1/2)": [97, 97, 105, 118, 118, 122, 155, 179, 179, 218, 218, 249, 249, 291, 331, 331, 341, 351, 373, 373, 426, 516, 516, 536, 580, 580, 638, 638, 651, 829, 967, 971, 971]}, "dispersion_cm-1": {"(ζ, 0, 0)": {"ζ = 0": [0, 0, 0, 38, 129, 135, 174, 175, 200, 210, 222, 261, 303, 307, 307, 335, 345, 357, 358, 388, 403, 472, 480, 558, 570, 618, 641, 666, 677, 826, 958, 967, 1007], "ζ = 3/4*": [71, 98, 103, 130, 143, 151, 173, 178, 201, 207, 245, 266, 271, 293, 307, 315, 325, 341, 362, 374, 426, 484, 497, 545, 580, 594, 637, 652, 656, 840, 966, 974, 984], "ζ = 3/2": [79, 115, 126, 133, 137, 146, 151, 184, 204, 216, 244, 265, 265, 285, 310, 314, 325, 348, 364, 375, 415, 484, 497, 548, 586, 592, 638, 639, 666, 839, 967, 975, 980]}, "(ζ, ζ, 0)": {"ζ = 0": [0, 0, 0, 38, 129, 135, 174, 175, 200, 210, 222, 261, 303, 307, 307, 335, 345, 357, 358, 388, 403, 472, 480, 558, 570, 618, 641, 666, 677, 826, 958, 967, 1007], "ζ = 1/3*": [86, 96, 109, 123, 134, 151, 165, 178, 186, 213, 237, 267, 277, 298, 304, 322, 332, 342, 360, 377, 416, 480, 492, 551, 577, 608, 632, 651, 666, 836, 963, 971, 989], "ζ = 1/2": [79, 115, 126, 133, 137, 146, 151, 184, 204, 216, 244, 265, 265, 285, 310, 314, 325, 348, 364, 375, 415, 484, 497, 548, 586, 592, 638, 639, 666, 839, 967, 975, 980]}, "(0, 0, ζ)": {"ζ = 0": [0, 0, 0, 38, 129, 129, 174, 174, 200, 210, 222, 222, 307, 307, 322, 335, 335, 358, 358, 393, 419, 472, 472, 558, 558, 570, 666, 666, 727, 854, 958, 958, 985], "ζ = 3/4*": [70, 70, 72, 144, 144, 157, 157, 179, 210, 246, 252, 252, 272, 272, 294, 324, 324, 352, 352, 362, 426, 483, 483, 552, 578, 578, 655, 663, 663, 850, 970, 970, 985], "ζ = 3/2": [97, 97, 105, 118, 118, 122, 155, 179, 179, 218, 218, 249, 249, 291, 331, 331, 341, 351, 373, 373, 426, 516, 516, 536, 580, 580, 638, 638, 651, 829, 967, 971, 971]}}, "density_of_states": {"bin_width_cm-1": 100, "percent_of_modes": [6, 20, 16, 18, 8, 9, 9, 0, 3, 9, 0]}, "mean_frequency_cm-1": 405, "mean_frequency_by_element_cm-1": {"Ga": 239, "As": 345, "O": 484}, "debye_temperature_of_the_mean_frequency_K": 776, "widest_gap_cm-1": 103, "branch_groups": [{"branches": 20, "range_cm-1": [0, 393], "kinetic_energy_percent": {"O": 48, "Ga": 41, "As": 10}}, {"branches": 1, "range_cm-1": [403, 431], "kinetic_energy_percent": {"O": 78, "Ga": 13}}, {"branches": 2, "range_cm-1": [472, 516], "kinetic_energy_percent": {"O": 70, "As": 21}}, {"branches": 3, "range_cm-1": [536, 618], "kinetic_energy_percent": {"O": 92}}, {"branches": 3, "range_cm-1": [631, 727], "kinetic_energy_percent": {"O": 93}}, {"branches": 1, "range_cm-1": [826, 855], "kinetic_energy_percent": {"O": 91}}, {"branches": 3, "range_cm-1": [958, 1007], "kinetic_energy_percent": {"O": 90}}], "zero_point_energy_meV_per_atom": 75.3, "vibrational_free_energy_meV_per_atom": {"50 K": 75, "100 K": 74, "200 K": 65, "298 K": 50, "600 K": -32, "1000 K": -195}, "vibrational_entropy_J_per_K_mol_atoms": {"50 K": 1.1, "100 K": 4.5, "200 K": 11.9, "298 K": 18.4, "600 K": 32.8, "1000 K": 44.7}, "isochoric_heat_capacity_J_per_K_mol_atoms": {"50 K": 2.7, "100 K": 7.4, "200 K": 14.2, "298 K": 18.0, "600 K": 22.5, "1000 K": 24.0}, "isochoric_specific_heat_at_298_K_J_per_g_K": 0.5, "mean_on_site_force_constant_N_per_m": {"Ga": 306, "As": 839, "O": 289}, "rms_displacement_along_one_axis_at_298_K_Å": {"Ga": 0.069, "As": 0.069, "O": 0.098}, "rms_displacement_along_one_axis_at_0_K_Å": {"Ga": 0.037, "As": 0.034, "O": 0.059}, "rms_displacement_by_axis_at_298_K_Å": {"Ga": {"c": 0.066, "perpendicular to c": 0.07}, "As": {"c": 0.055, "perpendicular to c": 0.075}, "O": {"c": 0.09, "perpendicular to c": 0.102}}}, "ground_state": {"method": "r²SCAN", "program": "dft", "energy_above_hull_meV_per_atom": 16, "magnetic_order": "none"}, "notes_on_the_results": {"notes": ["The zone's boundary is listed only where a wave doubles the cell. The softest mode there has 59% of its kinetic energy on O, 26% on As and 15% on Ga, and moves the atoms mostly perpendicular to c. O moves furthest."]}, "run_times": {"this_property": ["r²SCAN single point, 17 runs (11 atoms, 144 k-points): 12 to 29 s each on 4 vCPUs, summing to 5.0 min.", "r²SCAN single point, 46 runs (22 atoms, 72 k-points): 9 to 16 s each on 16 vCPUs (AMD EPYC), summing to 9.1 min.", "r²SCAN DFPT permittivity and Born charges with their ground state (11 atoms, 100 k-points, further k-points of its own for the field's response): 34 s on 4 vCPUs (Intel Xeon Platinum 8488C).", "phonopy, phonon spectrum and thermal properties from given force constants (11 atoms): 2 s on 4 vCPUs (AMD EPYC).", "phonopy, phonon density of states from given force constants (11 atoms): 2 s on 4 vCPUs (AMD EPYC).", "phonopy, phonon dispersion from given force constants (11 atoms): 2 s on 4 vCPUs (AMD EPYC).", "Together these used 2.8 vCPU-hours."]}}